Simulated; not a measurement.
{"formula": "Rb2CdSiTe4", "space_group": "I-42m", "property": "electric field gradients and quadrupole couplings", "method": {"name": "r²SCAN+rVV10", "program": "dft", "known_error": "In our tests on 74 crystals, 83 quadrupole couplings of various elements lay typically 10% from the measured ones, and within 25% four times in five, though small ones can be far off."}, "notes": ["The gradients are for atoms at rest. Vzz is the tensor's principal value of largest size. A coupling is the size of eQVzz/h, for the isotope's tabulated quadrupole moment Q (Stone, IAEA, INDC(NDS)-0833, 2021).", "Spin–orbit coupling is left out, which can move the gradients at and beside Te. In our tests it moved some heavy elements' by next to nothing, and Bi's in Bi₂Se₃ by over half.", "The remaining notes are on the crystal's structure and ground state.", "The gap in r²SCAN+rVV10 is typically 20 to 30% too narrow, by our tests.", "With spin–orbit coupling a gap in r²SCAN+rVV10 is usually too narrow, so it needn't be nearer the real one than the gap without."], "structure": {"cell": {"a": 8.746, "c": 7.229}, "sites": [["Rb", "4c", 0, 0.5, 0], ["Cd", "2a", 0, 0, 0], ["Si", "2b", 0, 0, 0.5], ["Te", "8i", 0.162, 0.162, 0.2824]], "relaxed_in": "r²SCAN+rVV10", "starting_structure": "a calculated one, made by putting other elements into a structure from the Materials Project or the Crystallography Open Database and relaxing it with the learned potential PET-OMat"}, "values": {"sites": {"Rb": {"Vzz_1e21_V_per_m2": 5.07, "asymmetry": 0.56, "Vzz_axis": "along c (towards a neighbouring Rb)", "isotope": "87Rb", "quadrupole_coupling_size_MHz": 16.4, "highest_NQR_line_MHz": 8.6}, "Cd": {"Vzz_1e21_V_per_m2": -4.33, "asymmetry": 0.0}, "Si": {"Vzz_1e21_V_per_m2": -0.4, "asymmetry": 0.0}, "Te": {"Vzz_1e21_V_per_m2": 45.5, "asymmetry": 0.64}}}, "ground_state": {"method": "r²SCAN+rVV10", "program": "dft", "energy_above_hull_meV_per_atom": 0, "magnetic_order": "none"}, "run_times": {"this_property": ["r²SCAN+rVV10 single point with electric field gradients (8 atoms, 144 k-points): 18 s on 4 vCPUs (Intel Xeon)."]}}